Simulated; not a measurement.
{"formula": "CsRbGa2As2O7", "space_group": "Imm2", "property": "effective masses", "method": {"name": "r²SCAN without spin–orbit coupling or phonons, as the bare bands' conductivity masses, averaged over each edge's carriers at 300 K", "program": "The DFT code and BoltzTraP2 26.3.1", "known_error": "We have no test on bands as narrow as its holes', whose masses depend strongly on the functional, and whose real carriers often hop as small polarons, while in our tests the electrons' masses of 12 semiconductors were 8% off HSE06's."}, "notes": ["A carrier's mass is the harmonic mean over directions.", "The distance to the next band is the least at one k-point, among the states within 0.1 eV of the edge.", "Values are capped at 50 mₑ. A heavier mass is only rough, and the interpolation's noise can make it far too light.", "Coordinates of k are in the reciprocal axes of the conventional cell.", "The remaining notes are on the crystal's structure and ground state.", "The gap in r²SCAN is typically 20 to 30% too narrow, by our tests."], "values": {"electron_mass_mₑ": 1.2, "electron_masses_by_direction_mₑ": {"along a": 0.74, "along b": 1.1, "along c": 4.0}, "electron_density_of_states_mass_mₑ": 1.9, "effective_density_of_conduction_states_at_300_K_per_cm3": 6.6e+19, "conduction_bottom_at": "near k = (0, 0, 0.82)", "distance_to_the_next_conduction_band_eV": 0.8, "hole_mass_mₑ": 3.0, "hole_masses_by_direction_mₑ": {"along b": 1.1, "along a": 8.6, "along c": "over 50"}, "hole_density_of_states_mass_mₑ": 8.6, "effective_density_of_valence_states_at_300_K_per_cm3": 6.4e+20, "valence_top_at": "zone-boundary point k = (0.5, 0, 0.5)", "distance_to_the_next_valence_band_eV": 0.33}, "structure": {"cell": {"a": 5.493, "b": 10.025, "c": 9.123}, "sites": [["Cs", "2a", 0, 0, 0], ["Rb", "2b", 0, 0.5, 0.1634], ["Ga", "4d", 0, 0.1647, 0.3984], ["As", "4d", 0, 0.2893, 0.7224], ["O", "2a", 0, 0, 0.3193], ["O", "4d", 0, 0.1526, 0.6], ["O", "8e", 0.2412, 0.2316, 0.835]], "relaxed_in": "r²SCAN", "starting_structure": "a calculated one from the Open Quantum Materials Database"}, "ground_state": {"method": "r²SCAN", "program": "dft", "energy_above_hull_meV_per_atom": 9, "magnetic_order": "none"}, "notes_on_the_results": {"notes": ["Holes, whose edge lies at the zone-boundary point k = (0.5, 0, 0.5): 1.15 mₑ along b, 8.64 along a and 490 along c, with a harmonic mean of 3.05. Their density-of-states mass, with all bands and valleys, is 8.64 mₑ. At the edge's own wavevector, the next band lies 0.52 eV lower. Among the states within 0.1 eV of the edge, that vertical distance falls to about 0.33 eV."]}, "run_times": {"this_property": ["r²SCAN single point with band energies, 2 runs (13 atoms, 45 k-points): 13 s (bands at 1 k-point) and 35 s (bands at 51 k-points) on 4 vCPUs (Intel Xeon).", "r²SCAN single point with band energies, 4 runs (13 atoms, 45 k-points): from 22 s (bands at 251 k-points) to 35 s (bands at 320 k-points) on 16 vCPUs (Intel Xeon), summing to 1.9 min.", "BoltzTraP2, band interpolation and Boltzmann transport (13 atoms, 3 bands, 552 irreducible k-points): 6 s on 4 vCPUs (AMD EPYC).", "Together these used 34 vCPU-minutes."]}}